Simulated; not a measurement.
{"formula": "BaSrAg3", "space_group": "Cmcm", "property": "surface energy and work function", "of": {"face": "(0 2 1)", "termination": "Ag (out of BaAg), with Ba (out of BaAg) at 0.93 Å and Ag at 1.81 Å beneath it as cut"}, "method": {"name": "r²SCAN on a slab", "program": "dft", "known_error": "In our r²SCAN tests, work functions were 0.2 eV too low on average and up to 0.7 (37 faces of 16 crystals), and five elements' mean surface energies within 21% of measurement; compounds' are untested."}, "notes": ["The surface stress is rough: in our test on one face of a metal, it went from 0.8 to 1.9 N/m with the mesh and the thickness.", "The cut isn't flat, but goes round some atoms.", "The slab is bare and stoichiometric. A learned potential (PET-OMat) chose its cut and starting positions, from which r²SCAN relaxed it. A reconstruction may have been missed, and no other thickness was tried."], "structure": {"cell": {"a": 4.395, "b": 29.095, "c": 4.79}, "sites": [["Ba", "4c", 0, 0.0726, 0.25], ["Sr", "4c", 0, 0.7958, 0.25], ["Ag", "4c", 0, 0.379, 0.25], ["Ag", "4c", 0, 0.4754, 0.25], ["Ag", "4c", 0, 0.6743, 0.25]], "relaxed_in": "r²SCAN", "starting_structure": "a calculated one from the Alexandria database", "slab": {"atoms": 30, "thickness_A": 13.6, "surface_cell": {"a": 4.39, "b": 15.47, "gamma": 98.2}}}, "values": {"surface_energy_J_per_m2": 0.68, "work_function_eV": 3.14, "tensile_surface_stress_averaged_over_directions_N_per_m": 0.1, "outer_atoms_move_out_from_slab_middle_A": {"Ag": -0.13}}, "ground_state": {"method": "r²SCAN", "program": "dft", "energy_above_hull_meV_per_atom": 7, "magnetic_order": "none"}, "notes_on_the_results": {"notes": ["The cut breaks 11.9 Ba–Ag (3.54 Å), 8.9 Sr–Ag (3.36 to 3.54 Å), 4.5 Ag–Ag (2.79 to 2.85 Å) and 3.0 Sr–Sr (4.20 Å) bonds per nm², for the two new faces together.", "Another cut of this face gives 0.71 J/m²."]}, "run_times": {"this_property": ["The learned potential PET-OMat, first guess at the structure, which DFT may not use (10 atoms): 11 s on 4 vCPUs (Intel Xeon).", "The learned potential PET-OMat, screening and relaxations of candidate slabs, 3 runs (at most 112 atoms): from 25 s (1 face) to 2.9 min (14 faces) on 16 vCPUs (Intel Xeon), summing to 4.3 min.", "r²SCAN relaxation in a fixed cell, 4 runs (cell with vacuum): from 10 s (10 atoms, 72 k-points, 3 steps) to 55 s (30 atoms, 27 k-points, 4 steps) on 16 vCPUs (AMD EPYC), summing to 2.7 min.", "r²SCAN single point (10 atoms, 156 k-points, cell with vacuum): 47 s on 4 vCPUs (AMD EPYC).", "r²SCAN single point, 6 runs: from 14 s (10 atoms, 728 k-points) to 79 s (30 atoms, 52 k-points, cell with vacuum) on 16 vCPUs (AMD EPYC), summing to 4.9 min.", "Together these used 3.2 vCPU-hours.", "These runs were for 4 cuts of its faces together."]}}